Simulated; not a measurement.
{"formula": "ZnBe2Se3", "space_group": "Cc", "property": "surface energy and band edges", "of": {"face": "(3 3 -1)", "terminations": ["Se, with ZnBe2Se2 at 0.15 Å beneath it as cut", "ZnBe2Se2, with Se at 0.15 Å beneath it as cut"]}, "method": {"name": "r²SCAN on a slab, with HSE06 for the band edges that are marked so", "program": "dft", "known_error": "In our tests on ten faces, ionisation energies were on average 0.4 eV off in HSE06 and 0.8 in r²SCAN, and up to 1.1 and 1.7 too low (MgO), and seven faces' affinities 0.3 and 0.4 eV off on average, and up to 0.9 and 1.2; the surface energy is untested."}, "notes": ["The band edges are the crystal's own, and leave out the face's states in the gap, which either side may hold.", "The cut breaks 6.6 Be–Se (2.22 to 2.27 Å) and 3.3 Zn–Se (2.43 to 2.44 Å) bonds per nm², for the two new faces together.", "The slab's two sides differ, so its energy and stress are their means, and any pair of numbers is in the order of the terminations.", "The slab is bare and stoichiometric. A learned potential (PET-OMat) chose its cut and starting positions, from which r²SCAN relaxed it, with its middle held. A reconstruction may have been missed.", "The remaining notes are on the crystal's structure and ground state.", "The gap in r²SCAN is typically 20 to 30% too narrow, by our tests."], "structure": {"cell": {"a": 6.517, "b": 11.322, "c": 6.505, "beta": 109.1}, "sites": [["Zn", "4a", 0, 0.0863, 0], ["Be", "4a", -0.0002, 0.4167, 0.0014], ["Be", "4a", 0.002, 0.2543, 0.502], ["Se", "4a", 0.1047, 0.4183, 0.3682], ["Se", "4a", 0.1349, 0.2621, 0.8701], ["Se", "4a", 0.1394, 0.0951, 0.3934]], "relaxed_in": "r²SCAN", "starting_structure": "a calculated one from the Alexandria database", "slab": {"atoms": 108, "thickness_A": 16.9, "surface_cell": {"a": 6.53, "b": 18.44, "gamma": 90.2}}}, "values": {"mean_surface_energy_J_per_m2": 0.5, "ionisation_energy_eV": [6.1, 6.08], "electron_affinity_eV": [2.98, 2.96], "ionisation_energy_hse06_eV": [6.4, 6.38], "electron_affinity_hse06_eV": [2.87, 2.85], "empty_surface_states_below_conduction_bottom_eV": 0.28, "mean_tensile_surface_stress_averaged_over_directions_N_per_m": 0.4, "outer_atoms_move_out_from_slab_middle_A": [{"Se": 0.14}, {"Be": -0.46, "Zn": -0.4, "Se": 0.12}]}, "ground_state": {"method": "r²SCAN", "program": "dft", "energy_above_hull_meV_per_atom": 14, "magnetic_order": "none"}, "run_times": {"this_property": ["The learned potential PET-OMat, first guess at the structure, which DFT may not use (12 atoms): 7 s on 4 vCPUs (AMD EPYC).", "The learned potential PET-OMat, screening and relaxations of candidate slabs, 3 runs (at most 128 atoms): from 36 s (1 face) to 4.7 min (14 faces) on 16 vCPUs (AMD EPYC), summing to 5.9 min.", "r²SCAN relaxation in a fixed cell, 2 runs (cell with vacuum, 4 steps): 24 s (24 atoms, 9 k-points) and 2.6 min (72 atoms, 3 k-points) on 4 vCPUs.", "r²SCAN relaxation in a fixed cell (72 atoms, 4 k-points, cell with vacuum, 4 steps): 38 s on 16 vCPUs (AMD EPYC).", "r²SCAN single point, 5 runs: from 16 s (12 atoms, 80 k-points) to 3.1 min (72 atoms, 8 k-points, cell with vacuum) on 4 vCPUs, summing to 5.3 min.", "r²SCAN single point (72 atoms, 4 k-points, cell with vacuum): 56 s on 16 vCPUs (AMD EPYC).", "r²SCAN relaxation in a fixed cell, 3 runs (cell with vacuum, 4 steps): from 19 s (36 atoms, 9 k-points) to 70 s (108 atoms, 4 k-points) on 16 vCPUs (AMD EPYC), summing to 2.4 min.", "r²SCAN single point, 7 runs (cell with vacuum): from 17 s (72 atoms, 2 k-points) to 1.8 min (108 atoms, 8 k-points) on 16 vCPUs (AMD EPYC), summing to 6.3 min.", "r²SCAN single point (24 atoms, 4 k-points, cell with vacuum): 15 s on 4 vCPUs (AMD EPYC).", "r²SCAN single point with band energies, 3 runs (cell with vacuum): from 42 s (36 atoms, 16 k-points, bands at 20 k-points) to 3.5 min (108 atoms, 8 k-points, bands at 11 k-points) on 16 vCPUs (AMD EPYC), summing to 7.1 min.", "r²SCAN single point with band energies, 2 runs (12 atoms, bands at 1 k-point): 7 s (3×3×3 k-mesh) and 10 s (36 k-points) on 4 vCPUs (AMD EPYC).", "HSE06 single point with band energies (12 atoms, 3×3×3 k-mesh, bands at 3 k-points): 19 s on 16 vCPUs (AMD EPYC).", "HSE06 single point, 3 runs (cell with vacuum): from 17 s (24 atoms, 4 k-points) to 3.1 min (72 atoms, 4 k-points) on 16 vCPUs (AMD EPYC), summing to 4.9 min.", "Together these used 8.2 vCPU-hours.", "These runs were for 3 cuts of its faces together."]}}